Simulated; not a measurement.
{"formula": "Y4IrTe2Se", "space_group": "P2/m", "property": "surface energy and work function", "of": {"face": "(1 0 0)", "termination": "half a plane of TeSe, with Y at 1.79 Å beneath it as cut"}, "method": {"name": "r²SCAN+rVV10 on a slab", "program": "dft", "known_error": "In our r²SCAN tests on four faces of Fe and Ni, work functions were 0.25 to 1.0 eV too low, and Fe's mean surface energy matched measurement; other magnets' are untested."}, "notes": ["The slab was started in the crystal's magnetic order, and no other was tried at the face.", "The surface stress is rough: in our test on one face of a metal, it went from 0.8 to 1.9 N/m with the mesh and the thickness.", "The cut leaves half of one plane on each side, and a face that ends in a whole plane can have very different values.", "The cut breaks 9.7 Y–Se (2.92 to 2.95 Å) and 9.7 Y–Te (3.23 to 3.25 Å) bonds per nm², for the two new faces together.", "The slab is bare and stoichiometric. A learned potential (PET-OMat) chose its cut and starting positions, from which r²SCAN+rVV10 relaxed it. A reconstruction may have been missed, and no other thickness was tried.", "The values leave out spin–orbit coupling."], "caution": "The crystal's structure or ground state is in some doubt; see the notes after the results.", "structure": {"cell": {"a": 7.352, "b": 4.13, "c": 7.463, "beta": 108.59}, "sites": [["Y", "2m", 0.2426, 0, 0.782], ["Y", "2n", 0.2191, 0.5, 0.2082], ["Ir", "1a", 0, 0, 0], ["Te", "1f", 0, 0.5, 0.5], ["Te", "1g", 0.5, 0, 0.5], ["Se", "1e", 0.5, 0.5, 0]], "relaxed_in": "r²SCAN+rVV10", "starting_structure": "a calculated one from the Alexandria database", "slab": {"atoms": 32, "thickness_A": 13.9, "surface_cell": {"a": 7.46, "b": 8.26, "gamma": 90.0}}}, "values": {"surface_energy_J_per_m2": 1.01, "work_function_eV": 4.7, "tensile_surface_stress_averaged_over_directions_N_per_m": 0.1, "outer_atoms_move_out_from_slab_middle_A": {"Te": 0.0, "Se": -0.11}}, "ground_state": {"method": "r²SCAN+rVV10", "program": "dft", "energy_above_hull_meV_per_atom": 30, "magnetic_order": "antiferromagnetic", "kind_of_order_is_decided_in_this_method": false}, "notes_on_the_results": {"notes": ["The remaining notes are on the crystal's structure and ground state.", "The magnetic order is undecided, since the lowest states are too close to rank with confidence. Only some starts reach its moments, and DFT often gives such a metal moments that the real one lacks, so this one's may not be real."]}, "run_times": {"this_property": ["The learned potential PET-OMat, first guess at the structure, which DFT may not use (16 atoms): 10 s on 4 vCPUs (AMD EPYC).", "The learned potential PET-OMat, screening and relaxations of candidate slabs, 3 runs (at most 96 atoms): from 41 s (1 face) to 4.2 min (13 faces) on 16 vCPUs (AMD EPYC), summing to 5.6 min.", "r²SCAN+rVV10 relaxation in a fixed cell, 4 runs (32 atoms, spin-polarised, cell with vacuum): from 1.9 min (27 k-points, 6 steps) to 10 min (25 k-points, 6 steps) on 16 vCPUs, summing to 20 min.", "r²SCAN+rVV10 single point, 7 runs (spin-polarised): from 1.9 min (16 atoms, 616 k-points) to 10 min (32 atoms, 56 k-points, cell with vacuum) on 16 vCPUs, summing to 36 min.", "Together these used 16 vCPU-hours.", "These runs were for 4 cuts of its faces together."]}}